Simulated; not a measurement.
{"formula": "LuCuO2", "space_group": "R-3m", "property": "electronic permittivity and Born charges", "method": {"name": "HSE06 perturbation theory, with the ions held, on the structure from r²SCAN", "program": "dft", "known_error": "In our tests of HSE06 on 19 crystals without moments, the electronic permittivity was typically 2% from the measured one, and at worst 35% too low."}, "notes": ["The indices and the reflectance, at normal incidence, hold well below the gap and above the vibrations, and the polarisability is by Clausius and Mossotti's relation. A single permittivity is a mean over directions, and the single index and the reflectance follow from the mean electronic permittivity. The principal indices are listed lowest first, and the birefringence is their spread.", "Tensors have x along a and y in the plane of a and b, and a Born tensor is that of the atom at its site's listed position, with a row for each direction of the field.", "The structure's stability wasn't tested in HSE06.", "The remaining notes are on the crystal's structure and ground state.", "r²SCAN binds monovalent Cu in oxides too weakly against divalent Cu and the metal, by about 0.1 eV for each Cu atom in our test against measurement. So it makes Cu₂O unstable against CuO and Cu, though the real one is stable.", "r²SCAN puts Cu's and Ag's filled d levels too high, so such a compound's gap is typically 0.8 to 1.5 eV too narrow, and can close."], "values": {"electronic_permittivity": 4.19, "refractive_index": 2.05, "principal_refractive_indices": [1.945, 2.095, 2.095], "birefringence": 0.15, "reflectance_below_the_gap": 0.118, "electronic_polarisability_Å3_per_formula_unit": 7.12, "electronic_permittivity_tensor": [[4.39, 0, 0], [0, 4.39, 0], [0, 0, 3.78]], "born_charges_e": [{"site": "Lu", "mean": 3.78, "tensor": [[4.11, 0, 0], [0, 4.11, 0], [0, 0, 3.11]]}, {"site": "Cu", "mean": 0.56, "tensor": [[0.14, 0, 0], [0, 0.14, 0], [0, 0, 1.38]]}, {"site": "O", "mean": -2.17, "tensor": [[-2.13, 0, 0], [0, -2.13, 0], [0, 0, -2.25]]}]}, "structure": {"cell": {"a": 3.427, "c": 17.074}, "sites": [["Lu", "3a", 0, 0, 0], ["Cu", "3b", 0, 0, 0.5], ["O", "6c", 0, 0, 0.3937]], "relaxed_in": "r²SCAN", "starting_structure": "a calculated one, made by putting other elements into a structure from the Materials Project or the Crystallography Open Database and relaxing it with the learned potential PET-OMat"}, "ground_state": {"method": "r²SCAN", "program": "dft", "energy_above_hull_meV_per_atom": 31, "magnetic_order": "none"}, "run_times": {"this_property": ["HSE06 single point (4 atoms, 75 k-points): 6 s on 16 vCPUs (AMD EPYC).", "HSE06 DFPT permittivity and Born charges with their ground state (4 atoms, 75 k-points, further k-points of its own for the field's response): 14 s on 16 vCPUs (AMD EPYC).", "Together these used 5.3 vCPU-minutes."]}}